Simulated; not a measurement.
{"formula": "CsCrTeO6", "space_group": "P312", "property": "refractive index and optical absorption", "method": {"name": "r²SCAN by independent particles, moved to HSE06's gap, without excitons, local fields, phonons or spin–orbit coupling", "program": "dft", "known_error": "We have no test on magnets, and in our tests on 54 other crystals with direct gaps over 1.2 eV, it missed the refractive index measured below the gap by 3% on average."}, "notes": ["The onsets share the error of HSE06's gap. In our tests on 44 magnetic insulators of 3d metals, HSE06 missed the measured gap, mostly an edge of absorption, by 0.7 eV on average, and was usually too wide.", "The remaining notes are on the crystal's structure and ground state.", "r²SCAN can choose the wrong magnetic order, or give one to a crystal that really has none."], "caution": "Some of these results are doubtful; see the notes after them.", "structure": {"cell": {"a": 5.116, "c": 6.72}, "sites": [["Cs", "1a", 0, 0, 0], ["Cr", "1d", "1/3", "2/3", 0.5], ["Te", "1f", "2/3", "1/3", 0.5], ["O", "6l", 0.0101, 0.4114, 0.6629]], "relaxed_in": "r²SCAN", "starting_structure": "a calculated one from the Alexandria database"}, "values": {"refractive_index_at_long_wavelengths": 1.97, "electronic_permittivity": 3.89, "refractive_index_at_589_nm": 2.07, "refractive_index_at_589_nm_by_polarisation": {"across c": 2.13, "along c": 1.96}, "birefringence_at_long_wavelengths": 0.126, "birefringence_at_589_nm": 0.176, "abbe_number": null, "onset_of_direct_absorption_at_1_per_μm_eV": 2.73, "onset_above_band_gap_eV": 0.07, "onset_of_direct_absorption_at_10_per_μm_eV": 3.64, "direct_absorption_at_589_nm_per_μm": 0, "efficiency_of_an_ideal_solar_cell_0.5_μm_thick_by_direct_absorption_percent": 5.6}, "ground_state": {"method": "r²SCAN", "program": "dft", "energy_above_hull_meV_per_atom": 103, "magnetic_order": "antiferromagnetic"}, "notes_on_the_results": {"notes": ["Every transition is moved up by 1.70 eV, which makes the least direct gap 2.73 eV, as in HSE06. The band gap in HSE06 is 2.67 eV, and without phonons nothing is absorbed between the two.", "The transition across r²SCAN's least direct gap is forbidden or nearly so: its Kane energy 2|p|²/m is under 0.01 eV. No transition at that point up to 3.0 eV higher has a mean Kane energy of 1 eV.", "Some polarisation reaches 1 per μm at 2.73 eV, but from 3.10 to 3.48 eV none does, and only at 3.54 eV do they all. By axis, it is first reached at 2.73 eV across c and 3.51 eV along c. In between, the strongest absorption falls back to 0.00 per μm, at 3.24 eV.", "Up to 10 eV, the mean ε₂, smoothed by 0.1 eV, has 5 peaks, of which the lowest in energy and the most prominent are 0.91 at 2.9 eV, 3.0 at 4.1 eV, 3.1 at 5.2 eV and 3.8 at 6.9 eV.", "The mean index rises by 0.1199 from 656 to 486 nm, for an Abbe number of 9.0, which doesn't count, since the crystal absorbs at or near those wavelengths.", "Sunlight (AM1.5G) offers 4.3 mA/cm² above the band gap of 2.67 eV, of which a film 500 nm thick on a mirror, with no reflection at its front, absorbs 2.6 by direct transitions. With only the radiative loss of a perfect absorber with that gap, a film's efficiency would be 5.6%. That is as uncertain as the absorption near the edge.", "The shift exceeds the gap that it corrects, so the strength of the absorption near the edge is uncertain. Where that absorption is strong, the index is uncertain too, even at long wavelengths. In a magnet one shift for all transitions is crude, and those within an ion's own shell, which colour many such crystals, are missing. If p, d or f levels of Te form a band edge, spin–orbit coupling mixes them, which can brighten a weak or forbidden transition, though not one that parity forbids, and can shrink the spread between polarisations.", "The order of its spins splits polarisations that the given structure makes alike, so the spread of the onsets is unsure, and the birefringence may owe something to that order.", "A weaker band lies below the main absorption, and the onset at 1 per μm may be either's.", "The remaining notes are on the crystal's structure and ground state.", "Without a U, the gap in r²SCAN of a compound with moments on an open d shell can be several times too narrow."]}, "run_times": {"this_property": ["HSE06 single point with band energies (18 atoms, 30 k-points, bands at 6 k-points, spin-polarised): 2.3 min on 16 vCPUs (Intel Xeon).", "r²SCAN single point with independent-particle optics (18 atoms, 192 k-points, 147 bands, k·p interpolation between the k-points, spin-polarised): 1.9 min on 16 vCPUs (Intel Xeon).", "r²SCAN single point with independent-particle optics (18 atoms, 192 k-points, 1 k-point for the optics, 35 empty bands, spin-polarised): 39 s on 16 vCPUs (Intel Xeon).", "Together these used 77 vCPU-minutes."]}}